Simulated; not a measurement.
{"material": "amorphous SiO₂/largely crystalline HfO₂ with an oxide layer of 75% Ba and 25% Eu", "family": "dipole layers between amorphous silica and largely crystalline hafnia", "design": {"dopant": "Eu", "codopant": "Ba", "share": 75}, "added_cations_1e14_per_cm2": {"Ba": 5.44, "Eu": 1.81}, "method": "Learned potentials made this structure. NEP89 quenched the two films, and PET-MAD relaxed them, and then, with every mass set to 25 u, melted the middle of the stack at 5000 K, held it at 3200 K for 4.5 ps, cooled it to 1400 K in 9 ps and then to 100 K, and relaxed it. r²SCAN in VASP at 420 eV (PAW, Γ point, dipole correction) then relaxed it for up to 12 steps, towards 0.12 eV/Å. Atoms tagged 0 stayed where the potentials put them, and those tagged 2 moved as one body. A threshold shift is the vacuum step of a blank, which is the same stack with a layer of HfO₂, less this stack's. The learned potential is poor for open 4f shells, so it melted Y in place of Eu, and only the DFT relaxation tells the two apart. There Eu is trivalent, with its 4f electrons held in the core, so their levels are left out of the gap. Our DFT code has no PAW file of Eu, Gd or Yb with 4f in the core, so VASP calculated these cells. The undoped ones are our DFT code's.", "check_against_measurements": "This method missed its check: for six elements, differences between mean shifts were 0.32 V off, where 0.25 was allowed and predicting no change gives 0.44. That supports a large change's direction, and not its size. The other quantities are unchecked. No measured shift was compared for Ba. No measured shift was compared for Eu.", "limits": "There is no silicon channel, gate metal or fixed charge, and the layer was put at the interface by hand. The potentials have no explicit long-range electrostatics. PET-MAD's energies favour large dipoles more than r²SCAN's do, so it probably exaggerates differences between layers. The slab's free faces can set its gap. The melt's height is fixed by an assumed volume for each oxide, which the added thickness mostly repeats.", "note": "This is one small glass. Its step scatters from glass to glass by 0.6 to 1.2 V, depending on the layer, so only the mean of many is a prediction. A state's shares are of its weight inside VASP's PAW spheres, and another division would give other shares.", "zero_of_the_shifts": "The blank only adds HfO₂ to HfO₂, which should shift nothing, yet its vacuum step lies 0.26 ± 0.05 V from that of the stack with no layer, for an unknown cause. So the zero of these shifts is unsure by about that much, and those from the blank were mostly more negative than the measured ones.", "threshold_shift_of_all_cells_V": {"mean": -1.198, "standard_error": 0.086, "cells": 127, "mean_from_the_stack_with_no_layer": -0.934}, "r2SCAN": {"vacuum_step_hafnia_less_silica_eV": -0.668, "slab_gap_eV": 3.715, "highest_filled_state_shares": {"Si": 0.0, "O": 0.94, "Hf": 0.03, "Ba": 0.02, "Eu": 0.0}, "lowest_empty_state_shares": {"Si": 0.29, "O": 0.53, "Hf": 0.05, "Ba": 0.1, "Eu": 0.04}, "threshold_shift_V": -0.725, "largest_force_left_eV_per_angstrom": 0.165, "dopants": {"Ba": {"effective_coordination_number": 4.63, "oxygen_bond_angstrom": 2.647, "share_of_its_oxygens_on_Si": 0.58, "share_of_its_oxygens_on_Hf": 0.42}, "Eu": {"effective_coordination_number": 5.63, "oxygen_bond_angstrom": 2.332, "share_of_its_oxygens_on_Si": 0.42, "share_of_its_oxygens_on_Hf": 0.58}}, "Si_O_Si_bridges": 43, "oxygens_on_one_Si": 10, "O_O_bonds": 0}, "structure_from_the_learned_potentials": {"cell_angstrom": [10.5, 10.5, 30.0], "elements": "Si O O O O O O O O O Si Si O Si O O O O O Si O O Si Si Si O O Si O O O O O Si Si Si Si O O O Si O Si O O Si O Si O O O O O O O Si Si O O Si O Si Si O O Si O O O O O Si Hf Hf O Hf Hf O O O Hf O Hf O O O O O O O O O O O Hf Hf O O O O O O O O O O O Hf O O O Hf O Hf Hf O Hf O O Hf O Hf Hf O O Hf O O Hf O O Hf Hf O Hf O O O Hf O Hf O O Hf Ba Ba Eu Eu O Ba O O O O O Ba Ba O Ba O O", "tags": "01001000000011111010000110011010001111010101011010101011001001100001111011121212221222222221112211222112122112121211121212221112211121211112122111111111111111111", "positions_angstrom": [[1.001, 0.464, 6.407], [0.495, 9.779, 10.585], [0.733, 9.462, 5.781], [10.414, 1.648, 6.066], [3.323, 8.771, 13.322], [9.079, 9.995, 8.745], [3.467, 5.588, 7.62], [7.79, 6.24, 5.419], [2.524, 7.428, 5.794], [0.857, 7.606, 7.732], [3.625, 1.691, 6.871], [9.263, 5.832, 6.002], [5.072, 2.206, 15.764], [2.703, 10.276, 13.311], [5.02, 2.073, 13.048], [6.007, 0.1, 14.486], [1.98, 5.678, 11.956], [1.061, 4.887, 7.969], [1.083, 10.034, 13.251], [0.24, 6.236, 8.362], [2.949, 3.075, 7.358], [9.174, 3.035, 8.099], [0.988, 7.881, 6.13], [3.486, 7.845, 14.725], [1.953, 4.236, 11.313], [4.939, 6.402, 5.471], [7.831, 2.153, 6.041], [9.872, 2.343, 11.007], [10.418, 6.195, 9.945], [4.55, 7.909, 7.552], [4.778, 1.811, 10.381], [6.599, 3.22, 8.099], [0.977, 0.293, 8.013], [2.572, 4.368, 8.232], [4.908, 1.256, 14.488], [10.483, 0.126, 9.248], [8.946, 5.804, 10.641], [7.513, 9.599, 10.707], [10.41, 6.859, 5.41], [6.919, 8.02, 12.842], [3.802, 6.824, 6.586], [8.327, 2.629, 10.497], [9.294, 2.764, 6.475], [7.955, 4.92, 9.659], [5.089, 1.95, 6.203], [7.961, 8.473, 11.744], [2.677, 4.25, 9.815], [7.906, 3.385, 9.076], [8.898, 5.273, 12.128], [3.947, 0.714, 8.104], [10.375, 6.432, 17.202], [9.305, 6.053, 7.626], [0.055, 1.634, 9.752], [6.349, 5.993, 7.581], [8.234, 7.266, 10.684], [3.988, 1.922, 11.792], [7.565, 9.588, 9.075], [6.233, 4.165, 5.644], [9.373, 8.978, 12.46], [6.339, 5.727, 5.975], [6.504, 0.295, 8.849], [4.945, 0.459, 9.385], [10.436, 10.161, 12.114], [2.498, 0.951, 5.96], [7.126, 8.416, 8.056], [6.422, 2.822, 6.512], [9.533, 4.225, 5.75], [4.883, 7.021, 14.524], [4.493, 9.663, 10.138], [3.016, 3.202, 12.018], [3.049, 0.591, 11.961], [5.906, 7.376, 8.286], [1.784, 2.512, 20.301], [9.027, 2.683, 20.389], [7.409, 6.844, 17.693], [8.819, 6.942, 24.162], [5.236, 8.246, 20.479], [1.815, 8.196, 22.577], [5.356, 9.248, 18.805], [1.818, 0.222, 22.772], [3.568, 9.608, 23.061], [5.318, 8.196, 22.579], [3.286, 5.372, 19.322], [0.071, 5.792, 24.585], [3.568, 2.985, 24.532], [8.818, 5.47, 22.776], [0.068, 8.232, 24.534], [5.316, 2.946, 22.576], [7.064, 2.984, 24.532], [7.067, 8.234, 24.537], [3.569, 0.545, 24.586], [1.974, 9.229, 18.852], [3.489, 4.08, 20.979], [3.722, 6.93, 20.48], [3.568, 4.357, 23.061], [0.068, 9.607, 23.064], [2.142, 6.979, 14.972], [5.169, 4.495, 19.056], [0.069, 2.984, 24.53], [7.067, 0.545, 24.59], [1.818, 2.947, 22.576], [7.036, 9.421, 20.918], [0.06, 4.024, 20.802], [3.569, 5.794, 24.588], [6.706, 6.814, 20.347], [8.817, 8.196, 22.579], [5.32, 0.221, 22.772], [0.101, 10.386, 19.058], [3.324, 6.178, 17.55], [5.317, 5.471, 22.772], [8.758, 8.936, 19.05], [7.068, 9.607, 23.066], [3.588, 9.411, 21.032], [1.82, 6.942, 24.159], [5.216, 2.893, 20.362], [7.415, 9.746, 16.959], [7.095, 10.261, 18.881], [8.817, 0.22, 22.776], [8.555, 7.864, 15.169], [5.319, 1.692, 24.159], [9.107, 6.12, 19.784], [8.818, 1.692, 24.161], [5.317, 6.942, 24.162], [7.066, 5.795, 24.586], [1.337, 1.367, 18.605], [2.003, 8.209, 20.523], [3.61, 1.706, 20.113], [0.069, 0.545, 24.586], [1.819, 1.694, 24.159], [8.796, 1.07, 19.014], [0.1, 1.408, 20.785], [8.91, 8.036, 17.068], [7.066, 4.358, 23.061], [0.014, 9.334, 17.23], [0.069, 4.358, 23.06], [1.803, 4.008, 18.827], [6.146, 1.562, 19.081], [7.18, 3.755, 20.76], [8.474, 7.77, 20.595], [1.821, 5.472, 22.769], [7.236, 5.189, 18.755], [3.564, 8.235, 24.531], [8.817, 2.946, 22.577], [0.065, 5.165, 18.82], [7.698, 2.111, 16.577], [4.698, 4.775, 16.016], [1.816, 7.741, 17.138], [6.521, 8.608, 14.995], [0.121, 9.105, 20.845], [3.652, 0.515, 17.702], [8.987, 3.815, 18.636], [3.575, 8.808, 16.032], [3.322, 0.672, 14.518], [0.432, 3.531, 11.352], [9.81, 1.164, 12.154], [2.97, 7.933, 10.261], [5.935, 5.806, 11.875], [1.412, 6.551, 19.512], [10.437, 6.542, 13.774], [5.457, 6.998, 9.794], [6.891, 4.298, 17.043]]}, "structure_after_r2SCAN": {"cell_angstrom": [10.5, 10.5, 30.0], "elements": "Si O O O O O O O O O Si Si O Si O O O O O Si O O Si Si Si O O Si O O O O O Si Si Si Si O O O Si O Si O O Si O Si O O O O O O O Si Si O O Si O Si Si O O Si O O O O O Si Hf Hf O Hf Hf O O O Hf O Hf O O O O O O O O O O O Hf Hf O O O O O O O O O O O Hf O O O Hf O Hf Hf O Hf O O Hf O Hf Hf O O Hf O O Hf O O Hf Hf O Hf O O O Hf O Hf O O Hf Ba Ba Eu Eu O Ba O O O O O Ba Ba O Ba O O", "tags": "01001000000011111010000110011010001111010101011010101011001001100001111011121212221222222221112211222112122112121211121212221112211121211112122111111111111111111", "positions_angstrom": [[1.001, 0.464, 6.407], [0.467, 9.734, 10.591], [0.733, 9.462, 5.781], [10.414, 1.648, 6.066], [3.204, 8.353, 13.272], [9.079, 9.995, 8.745], [3.467, 5.588, 7.62], [7.79, 6.24, 5.419], [2.524, 7.428, 5.794], [0.857, 7.606, 7.732], [3.625, 1.691, 6.871], [9.263, 5.832, 6.002], [5.016, 1.692, 15.935], [2.692, 9.902, 13.331], [4.961, 1.699, 13.204], [6.066, -0.297, 14.64], [2.113, 5.507, 11.969], [1.061, 4.887, 7.969], [1.057, 9.833, 13.257], [0.24, 6.236, 8.362], [2.949, 3.075, 7.358], [9.174, 3.035, 8.099], [0.988, 7.881, 6.13], [3.563, 7.263, 14.542], [2.03, 4.064, 11.332], [4.939, 6.402, 5.471], [7.831, 2.153, 6.041], [9.877, 2.306, 11.032], [10.444, 6.173, 9.948], [4.55, 7.909, 7.552], [4.783, 1.615, 10.484], [6.599, 3.22, 8.099], [0.977, 0.293, 8.013], [2.572, 4.368, 8.232], [4.906, 0.812, 14.616], [10.491, 0.1, 9.253], [8.947, 5.799, 10.595], [7.485, 9.577, 10.708], [10.41, 6.859, 5.41], [6.899, 7.89, 12.798], [3.802, 6.824, 6.586], [8.337, 2.624, 10.504], [9.294, 2.764, 6.475], [7.966, 4.923, 9.608], [5.089, 1.95, 6.203], [7.922, 8.428, 11.73], [2.693, 4.151, 9.807], [7.906, 3.385, 9.076], [8.87, 5.21, 12.057], [3.947, 0.714, 8.104], [10.482, 5.43, 17.23], [9.305, 6.053, 7.626], [0.053, 1.602, 9.771], [6.349, 5.993, 7.581], [8.292, 7.276, 10.639], [3.983, 1.639, 11.89], [7.565, 9.588, 9.075], [6.233, 4.165, 5.644], [9.304, 8.955, 12.492], [6.339, 5.727, 5.975], [6.504, 0.295, 8.849], [4.934, 0.369, 9.372], [10.416, 10.085, 12.125], [2.498, 0.951, 5.96], [7.126, 8.416, 8.056], [6.422, 2.822, 6.512], [9.533, 4.225, 5.75], [4.875, 6.401, 14.092], [4.497, 9.519, 10.023], [3.014, 2.938, 12.008], [3.074, 0.282, 12.026], [5.906, 7.376, 8.286], [1.95, 1.442, 20.294], [9.227, 1.596, 20.401], [7.557, 5.842, 17.798], [9.011, 5.763, 24.144], [5.443, 7.128, 20.466], [2.007, 7.017, 22.56], [5.543, 8.196, 18.833], [2.011, -0.957, 22.755], [3.76, 8.43, 23.044], [5.51, 7.018, 22.562], [3.481, 4.262, 19.227], [0.263, 4.613, 24.568], [3.76, 1.806, 24.515], [9.01, 4.291, 22.758], [0.26, 7.053, 24.517], [5.508, 1.767, 22.558], [7.256, 1.805, 24.514], [7.26, 7.056, 24.519], [3.761, -0.634, 24.568], [2.111, 8.188, 18.872], [3.662, 3.017, 20.945], [3.925, 5.848, 20.335], [3.76, 3.178, 23.044], [0.26, 8.428, 23.046], [2.202, 6.475, 14.897], [5.389, 3.454, 19.07], [0.261, 1.805, 24.513], [7.259, -0.634, 24.573], [2.011, 1.768, 22.559], [7.228, 8.326, 20.918], [0.269, 2.913, 20.813], [3.761, 4.616, 24.571], [6.933, 5.735, 20.382], [9.009, 7.018, 22.562], [5.512, -0.958, 22.754], [0.262, 9.32, 19.061], [3.508, 5.106, 17.458], [5.509, 4.292, 22.755], [8.919, 7.922, 19.017], [7.26, 8.428, 23.048], [3.781, 8.262, 21.028], [2.012, 5.763, 24.142], [5.389, 1.843, 20.361], [7.531, 8.848, 16.984], [7.247, 9.242, 18.927], [9.009, -0.959, 22.759], [8.474, 6.981, 15.175], [5.511, 0.513, 24.142], [9.33, 5.063, 19.815], [9.01, 0.514, 24.144], [5.51, 5.763, 24.144], [7.258, 4.617, 24.568], [1.484, 0.307, 18.604], [2.199, 7.102, 20.506], [3.781, 0.66, 20.12], [0.261, -0.634, 24.569], [2.011, 0.515, 24.142], [8.951, 0.025, 19.05], [0.291, 0.298, 20.781], [8.98, 7.02, 17.058], [7.259, 3.179, 23.043], [0.125, 8.3, 17.196], [0.261, 3.179, 23.043], [1.959, 2.941, 18.81], [6.294, 0.529, 19.068], [7.368, 2.654, 20.776], [8.695, 6.732, 20.564], [2.013, 4.293, 22.752], [7.45, 4.142, 18.84], [3.756, 7.057, 24.514], [9.009, 1.767, 22.56], [0.241, 4.11, 18.807], [7.839, 1.142, 16.584], [5.216, 4.236, 15.908], [1.936, 6.705, 17.141], [6.469, 8.068, 15.034], [0.28, 7.962, 20.829], [3.827, -0.437, 17.743], [9.188, 2.758, 18.683], [4.02, 8.048, 15.888], [3.352, 0.146, 14.602], [0.465, 3.464, 11.395], [9.836, 1.116, 12.185], [3.039, 7.735, 10.311], [6.005, 5.622, 11.828], [1.623, 5.472, 19.45], [10.508, 6.415, 13.605], [5.487, 6.951, 9.787], [7.189, 3.362, 17.081]]}, "run_times": ["melt and quench of 2 cells with the learned potential PET-MAD, 64 runs (161 atoms): 1,944 to 5,264 s each on 4 vCPUs (AMD EPYC, Intel Xeon).", "r²SCAN relaxation in VASP, 128 runs (161 atoms): 1,142 to 6,429 s each on 16 vCPUs (AMD EPYC, Intel Xeon).", "HSE06 single point in VASP, 4 runs (161 atoms): 1,401 to 2,580 s each on 16 vCPUs (AMD EPYC)."]}